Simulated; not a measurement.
{"formula": "HgCd3F8", "space_group": "Pm-3m", "property": "relaxed structure and formation energy", "method": {"name": "r²SCAN", "program": "dft", "known_error": "On oxides and halides in our tests, it missed measured formation enthalpies by 0.07 eV per atom and volumes by 1% on average. Its competing phases and elements may have used any of our builds. Put on one zero, their energies agreed within 0.13 meV per atom in nine of ten, but about one magnetic run in fifty ended in another state."}, "notes": ["A learned potential took the relaxation's first steps, and DFT finished it. No distortion of lower symmetry was looked for, except any that an order of spins or orbitals brings, so the crystal may be unstable against one.", "The values with spin–orbit coupling rest on a further run, with no atom moved. All the others leave it out.", "The hull is built from a list of measured and predicted phases of these elements, in the same method. Most of those were relaxed by a learned potential and then loosely by DFT, which in a few left the potential's cell as it was.", "The formation energy is relative to solid Hg, hcp Cd and F₂ molecules.", "Our list of phases has no other structure of this formula, so none was compared.", "The gap of a halide in r²SCAN is typically 25 to 35% too narrow, by our tests.", "With spin–orbit coupling a gap in r²SCAN is usually too narrow, so it needn't be nearer the real one than the gap without."], "values": {"formation_energy_eV_per_atom": -2.273, "energy_above_hull_meV_per_atom": 2, "cohesive_energy_eV_per_atom": 3.16, "band_gap_eV": 2.8, "gap_is_direct": false, "least_direct_gap_eV": 2.91, "density_g_per_cm3": 7.16, "volume_Å3_per_atom": 13.34, "magnetic_order": "none", "formation_energy_with_spin_orbit_eV_per_atom": -2.264, "band_gap_with_spin_orbit_eV": 2.62, "least_direct_gap_with_spin_orbit_eV": 2.62, "dimensions_of_bonding": 3, "is_polar": false, "nearest_neighbours_Å": {"Cd–F": 2.34, "Hg–F": 2.39}, "neighbours": {"Hg": "8 F at 2.39 Å [HgF₈ cube]", "Cd": "8 F at 2.34 Å [CdF₈ cube]", "F": "3 Cd at 2.34 Å and 1 Hg at 2.39 Å"}, "shortest_distances_of_other_pairs_Å": {"Hg–Cd": 3.84, "Cd–Cd": 3.84}, "lowest_mixture_of_other_formulas": [{"formula": "CdF2", "space_group": "Fm-3m", "share_of_atoms": 0.75, "formation_energy_eV_per_atom": -2.495, "structure_is_from": "the Materials Project"}, {"formula": "HgF2", "space_group": "Fm-3m", "share_of_atoms": 0.25, "formation_energy_eV_per_atom": -1.614, "structure_is_from": "the Materials Project"}], "energy_above_that_mixture_meV_per_atom": 2}, "structure": {"cell": {"a": 5.429}, "sites": [["Hg", "1a", 0, 0, 0], ["Cd", "3c", 0, 0.5, 0.5], ["F", "8g", 0.2539, 0.2539, 0.2539]], "relaxed_in": "r²SCAN", "before_relaxation": {"source": "a calculated one from the Alexandria database", "space_group": "Pm-3m", "cell": {"a": 5.528}, "sites": [["Hg", "1a", 0, 0, 0], ["Cd", "3c", 0, 0.5, 0.5], ["F", "8g", 0.2539, 0.2539, 0.2539]]}}, "notes_on_the_results": {"notes": ["Through its 8 F, Hg shares edges with 12 Cd. Through its 8 F, Cd shares edges with 4 Hg and 8 Cd.", "The relaxed crystal is itself among the listed phases, one from Alexandria.", "No moments survive from a start with parallel spins.", "The band gap is indirect, from X to Γ. The least direct gap lies at Γ."]}, "run_times": {"relaxation_and_ground_state": ["The learned potential PET-MAD, first guess at the structure, which DFT may not use (12 atoms): 12 s on 4 vCPUs (AMD EPYC).", "r²SCAN single point, 2 runs (12 atoms, 54 k-points): 9 s and 12 s (spin-polarised) on 4 vCPUs (Intel Xeon).", "r²SCAN relaxation, 2 runs (12 atoms): 13 s (256 k-points, 2 steps) and 15 s (54 k-points, 5 steps) on 4 vCPUs (Intel Xeon).", "r²SCAN single point with band energies, 3 runs (12 atoms, 54 k-points): from 10 s (bands at 13 k-points) to 12 s (bands at 36 k-points) on 4 vCPUs (Intel Xeon), summing to 32 s.", "r²SCAN+SOC single point with band energies (12 atoms, 54 k-points, bands at 9 k-points): 23 s on 4 vCPUs (Intel Xeon).", "r²SCAN+SOC single point with band energies (12 atoms, 54 k-points, with a search for the band edges over many further k-points): 4 s on 16 vCPUs (AMD EPYC).", "Together these used 8.8 vCPU-minutes."]}}